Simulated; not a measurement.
{"formula": "Ca4GdO(BO3)3", "space_group": "Cm", "property": "relaxed structure and ground state", "method": {"name": "optB86b-vdW", "program": "VASP 6.6.1", "in_general": "The crystal is relaxed with density functional theory in VASP, a plane-wave PAW code, using optB86b-vdW, a nonlocal van der Waals functional, with spin. DFT starts from a learned potential's guess (PET-MAD or PET-OMat) where that lies near the starting structure, and from the starting structure too where the guess goes far. A few collinear magnetic orders are tried wherever a moment survives, and the relaxation keeps the starting symmetry unless such an order lowers it. All this is at 0 K, for perfectly ordered crystals, without zero-point energy, spin–orbit coupling or a Hubbard U. VASP gives the energies, forces and stresses, and our own optimiser moves the atoms and the cell, with the stress corrected for the finite cutoff."}, "caution": "Some of these results are doubtful; see the notes after them.", "structure": {"cell": {"a": 8.073, "b": 16.017, "c": 3.544, "beta": 101.17}, "sites": [["Ca", "4b", 0, 0.1126, 0], ["Ca", "4b", 0.1227, 0.317, 0.3276], ["Gd", "2a", 0.3591, 0, 0.6709], ["B", "2a", 0.7337, 0, 0.3727], ["B", "4b", 0.3099, 0.1943, 0.7554], ["O", "2a", 0.1843, 0, 0.0908], ["O", "2a", 0.5585, 0, 0.2724], ["O", "4b", 0.1513, 0.172, 0.557], ["O", "4b", 0.32, 0.4249, 0.4225], ["O", "4b", 0.3291, 0.2689, 0.9545], ["O", "4b", 0.4484, 0.1425, 0.7509]], "relaxed_in": "optB86b-vdW", "starting_structure": "a measured one from the Crystallography Open Database", "before_relaxation": {"space_group": "Cm", "cell": {"a": 8.078, "b": 15.981, "c": 3.552, "beta": 101.26}, "sites": [["Ca", "4b", 0, 0.1127, 0], ["Ca", "4b", 0.1203, 0.3184, 0.3258], ["Gd", "2a", 0.3585, 0, 0.6737], ["B", "2a", 0.7347, 0, 0.3748], ["B", "4b", 0.3076, 0.1944, 0.7556], ["O", "2a", 0.1844, 0, 0.0949], ["O", "2a", 0.5609, 0, 0.2824], ["O", "4b", 0.151, 0.1724, 0.5591], ["O", "4b", 0.3196, 0.4254, 0.4227], ["O", "4b", 0.3275, 0.2684, 0.951], ["O", "4b", 0.4447, 0.143, 0.7518]]}}, "values": {"volume_Å3_per_atom": 12.49, "density_g_per_cm3": 3.77, "formation_energy_eV_per_atom": -3.161, "band_gap_eV": 3.38, "least_direct_gap_eV": 3.38, "magnetic_order": "ferromagnetic", "net_spin_moment_μB_per_formula_unit": 7.0, "largest_atomic_spin_moment_μB": 6.78}, "measured": ["Measured at an unlisted temperature: a = 8.078 Å, b = 15.981 Å, c = 3.552 Å and β = 101.26° (Mougel et al., Journal of Materials Chemistry, 1998; COD 7209446). The relaxed volume is the same. In the measured cell, the relaxed fractional coordinates put every atom within 0.04 Å of its measured place."], "notes_on_the_results": {"notes": ["Relaxed Ca₄GdO(BO₃)₃: space group Cm, 18 atoms in the primitive cell, 12.49 Å³ per atom, 3.77 g/cm³", "Neighbours: Ca1 has 6 O at 2.32 to 2.37 Å [CaO₆ octahedron, angles 80 to 101°]. Ca2 has 7 O at 2.33 to 2.84 Å [1 more O at 2.98 Å]. Gd has 6 O at 2.24 to 2.41 Å [GdO₆ octahedron, angles 76 to 104°; 2 more O at 3.21 Å]. B1 and B2 have 3 O at 1.38 to 1.40 Å. O1 has 2 Gd at 2.24 and 2.26 Å and 2 Ca at 2.32 Å. O2 has 1 B at 1.39 Å and 2 Gd at 2.34 and 2.41 Å. O3 and O4 have 1 B at 1.38 Å and 3 Ca at 2.32 to 2.46 Å. O5 has 1 B at 1.38 Å and 4 Ca at 2.33 to 2.84 Å. O6 has 1 B at 1.40 Å, 2 Ca at 2.34 Å and 1 Gd at 2.39 Å. The shortest Ca–B distance is 2.75 Å, Ca–Ca 3.54 Å, Gd–Gd 3.54 Å and Ca–Gd 3.79 Å.", "Formation energy: −3.161 eV per atom, from fcc Ca (space group Fm-3m), hcp Gd (space group P6_3/mmc, antiferromagnetic in optB86b-vdW, unlike the real metal), α-rhombohedral B (space group R-3m) and O₂ molecules.", "Magnetism: undecided, since the lowest states are too close to rank with confidence. One has opposed spins and no net moment, and the results here are for another, which is ferromagnetic, with a net moment of 7.00 μB per formula unit (μ₀M = 0.363 T). The moments within atomic spheres, whose radii are about 0.4 of each atom's shortest bond and so grow with it, are Gd 6.78 μB.", "No state is clearly lower than this one, of those found from seven collinear starts. On the structure relaxed from parallel spins, rougher runs with fewer k-points give the states these energies in meV per Gd, by the share of Gd–Gd pairs that are opposed: half at 3.54 Å, all at 8.07 Å and half at 8.97 Å, −7.7; all at 3.54 Å, all at 8.07 Å and half at 8.97 Å, −4.5; all at 3.54 Å, none at 8.07 Å and none at 8.97 Å, −3.9; all at 3.54 Å, none at 8.07 Å and all at 8.97 Å, −2.3; parallel, 0. With the full k-points, and relaxed only where that promised a gain, the best other state lies 3.8 meV per Gd lower. That is within these runs' error, and here parallel spins are shown. The list leaves out further states, from −2.3 up.", "By our own fit to the orders' energies, the couplings compete. So a non-collinear order, which this search leaves out, is likely to be lower.", "Band gap (optB86b-vdW): 3.38 eV, direct, at Γ. Both edges belong to the minority spin."]}, "run_times": {"this_calculation": ["VASP, optB86b-vdW single point, 16 runs (spin-polarised): from 50 s (18 atoms, 24 k-points, light settings) to 49 min (72 atoms, 36 k-points) on 32 vCPUs, summing to 2.7 h.", "The learned potential PET-OMat, finite-difference Hessian to precondition DFT's relaxation (18 atoms): 13 s on 4 vCPUs (AMD EPYC).", "VASP, optB86b-vdW relaxation (18 atoms, 24 k-points, spin-polarised, 3 steps): 4.2 min on 32 vCPUs (AMD EPYC).", "VASP, optB86b-vdW single point with band energies (18 atoms, 144 k-points, bands at 99 k-points, spin-polarised): 9.4 min on 32 vCPUs (AMD EPYC).", "Together these used 95 vCPU-hours."]}}